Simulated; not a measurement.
{"formula": "KSr2NbO5", "space_group": "Immm", "property": "spin–orbit splittings at the band edges", "method": {"name": "r²SCAN with spin–orbit coupling", "program": "dft", "known_error": "In our tests on 11 semiconductors with no atom heavier than tellurium, r²SCAN's split-off energies were typically 5% under the measured ones (in Carrier and Wei, arXiv:cond-mat/0403409), while its gaps are usually too narrow, and its spin splittings have had only one test against measurement (Sakano et al., arXiv:1205.3005)."}, "notes": ["The bands, and so the gap, were made self-consistent with spin–orbit coupling, with no atom moved.", "The crystal has an inversion, which with time reversal keeps every level twofold, so no band's spins are split.", "Coordinates of k are in the reciprocal axes of the conventional cell.", "The remaining notes are on the crystal's structure and ground state.", "In a wide-gap oxide of Ti, V, Nb, Ta, Mo or W, the gap in r²SCAN is typically 0 to 15% below the measured edge of absorption, by our tests."], "values": {"r²SCAN_gap_without_the_coupling_eV": 3.29, "r²SCAN_gap_with_the_coupling_eV": 3.27, "valence_top_at": "near k = (0.17, 0, 1)", "conduction_bottom_at": "Γ", "valence_spin_splitting_meV": 0, "valence_spin_splitting_coefficient_α_eV_Å": 0, "conduction_spin_splitting_meV": 0, "conduction_spin_splitting_coefficient_α_eV_Å": 0}, "structure": {"cell": {"a": 4.005, "b": 6.181, "c": 11.518}, "sites": [["K", "2a", 0, 0, 0], ["Sr", "4j", 0.5, 0, 0.2778], ["Nb", "2c", 0.5, 0.5, 0], ["O", "2d", 0.5, 0, 0.5], ["O", "8l", 0, 0.218, 0.3718]], "relaxed_in": "r²SCAN", "starting_structure": "a calculated one from the Alexandria database"}, "ground_state": {"method": "r²SCAN", "program": "dft", "energy_above_hull_meV_per_atom": 15, "magnetic_order": "none"}, "notes_on_the_results": {"notes": ["Without the coupling, neither edge is a threefold level that lies clear of the other bands, so no split-off energy is given."]}, "run_times": {"this_property": ["r²SCAN+SOC single point with band energies (9 atoms, 72 k-points, with a search for the band edges over many further k-points): 8 s on 16 vCPUs (Intel Xeon)."]}}